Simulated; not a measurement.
{"formula": "BiMn2O5", "space_group": "Pbam", "property": "relaxed structure and ground state", "method": {"name": "SCAN", "program": "VASP 6.6.1", "in_general": "The crystal is relaxed with density functional theory in VASP, a plane-wave PAW code, using SCAN, a meta-GGA functional, with spin. DFT starts from a learned potential's guess (PET-MAD or PET-OMat) where that lies near the starting structure, and from the starting structure too where the guess goes far. A few collinear magnetic orders are tried wherever a moment survives, and the relaxation keeps the starting symmetry unless such an order lowers it. All this is at 0 K, for perfectly ordered crystals, without zero-point energy, spin–orbit coupling, a Hubbard U or long-range dispersion forces. VASP gives the energies, forces and stresses, and our own optimiser moves the atoms and the cell, with the stress corrected for the finite cutoff.", "caveats": ["Spin–orbit coupling, which is left out, may narrow or close this gap. In our tests on 266 insulators with bismuth, pooled over methods from PBE and r²SCAN to hybrids and G₀W₀, it took 0.45 eV off the gap in the median, and up to 1.7."]}, "caution": "Some of these results are doubtful; see the notes after them.", "structure": {"cell": {"a": 7.514, "b": 8.542, "c": 5.72}, "sites": [["Bi", "4g", 0.1567, 0.3336, 0], ["Mn", "4e", 0, 0, 0.2601], ["Mn", "4h", 0.0953, 0.6484, 0.5], ["O", "4f", 0, 0.5, 0.2859], ["O", "4g", 0.1545, 0.0542, 0], ["O", "4h", 0.1464, 0.0719, 0.5], ["O", "8i", 0.1104, 0.7998, 0.2549]], "relaxed_in": "SCAN", "starting_structure": "a measured one from the Crystallography Open Database", "before_relaxation": {"space_group": "Pbam", "cell": {"a": 7.54, "b": 8.534, "c": 5.766}, "sites": [["Bi", "4g", 0.1597, 0.3357, 0], ["Mn", "4e", 0, 0, 0.262], ["Mn", "4h", 0.093, 0.646, 0.5], ["O", "4f", 0, 0.5, 0.281], ["O", "4g", 0.147, 0.075, 0], ["O", "4h", 0.147, 0.082, 0.5], ["O", "8i", 0.114, 0.824, 0.25]]}}, "values": {"volume_Å3_per_atom": 11.47, "density_g_per_cm3": 7.22, "formation_energy_eV_per_atom": -1.862, "band_gap_eV": 1.43, "least_direct_gap_eV": 1.44, "magnetic_order": "antiferromagnetic", "net_spin_moment_μB_per_formula_unit": 0.0, "largest_atomic_spin_moment_μB": 3.13}, "measured": ["Measured at an unlisted temperature: a = 7.540 Å, b = 8.534 Å and c = 5.766 Å (Niizeki and Wachi, Zeitschrift für Kristallographie 127, 173, 1968; COD 9008146). The relaxed volume is 1.1% smaller. In the measured cell, the relaxed fractional coordinates put every atom within 0.21 Å of its measured place. One Mn atom's 5 nearest O in the measured crystal lie at a mean of 2.01 Å, and in the relaxed one the same atoms lie at a mean of 1.93 Å. Either the calculation or the measurement may be at fault, since published coordinates are often much less sure than the cell."], "notes_on_the_results": {"notes": ["Relaxed BiMn₂O₅: space group Pbam, 32 atoms in the primitive cell, 11.47 Å³ per atom, 7.22 g/cm³", "Neighbours: Bi has 8 O at 2.30 to 2.73 Å. Mn1 has 6 O (2 at 1.86, 2 at 1.90 and 2 at 1.94 Å) [MnO₆ octahedron, angles 80 to 98°]. Mn2 has 5 O (2 at 1.90, 2 at 1.91 and 1 at 2.05 Å) [MnO₅ square pyramid]. O1 and O2 have 2 Mn at 1.90 to 1.94 Å (100° apart) and 2 Bi at 2.36 to 2.47 Å. O3 has 3 Mn (2 at 1.86 and 1 at 2.05 Å). O4 has 2 Mn at 1.90 and 1.91 Å (125° apart) and 2 Bi at 2.30 and 2.73 Å. The shortest Mn–Mn distance is 2.74 Å, Bi–Mn 3.30 Å and Bi–Bi 3.69 Å.", "DFT ends in this structure both from the starting structure and from a learned potential's guess.", "Formation energy: −1.862 eV per atom, from rhombohedral Bi (space group R-3m), antiferromagnetic δ-Mn (space group Im-3m, not its usual form) and O₂ molecules.", "Magnetism: antiferromagnetic, with no net moment. Spins are parallel out to 2.74 Å, and opposed in all of the Mn2–Mn2 pairs at 2.91 Å and in none of the Mn1–Mn1 pairs at 2.98 Å. The moments within atomic spheres, whose radii are about 0.4 of each atom's shortest bond and so grow with it, are Mn1 ±2.31, Mn2 ±3.11, O3 ±0.05, O4 ±0.03 μB.", "This is the lowest state found from 26 collinear starts. On the structure relaxed from parallel spins, rougher runs with fewer k-points give the states these energies in meV per Mn, by the share of pairs that are opposed: this order (none of Mn1–Mn1 at 2.76 Å, all of Mn2–Mn2 at 2.92 Å, none of Mn1–Mn1 at 2.98 Å, half of Mn1–Mn2 at 3.37 Å and all at 3.60 Å), −44; none of Mn1–Mn1 at 2.76 Å, all of Mn2–Mn2 at 2.92 Å, all of Mn1–Mn1 at 2.98 Å, half of Mn1–Mn2 at 3.37 Å and all at 3.60 Å, −42; none of Mn1–Mn1 at 2.76 Å, none of Mn2–Mn2 at 2.92 Å, all of Mn1–Mn1 at 2.98 Å, all of Mn1–Mn2 at 3.37 Å and all at 3.60 Å, −39; all of Mn1–Mn1 at 2.76 Å, all of Mn2–Mn2 at 2.92 Å, none of Mn1–Mn1 at 2.98 Å, half of Mn1–Mn2 at 3.37 Å and half at 3.60 Å, −32; parallel, 0. With each relaxed and with the full k-points, this state lies 49 meV per Mn below parallel spins. The list leaves out further states, from −36 up.", "This order shifts atoms by up to 0.01 Å, which is averaged out in the structure above.", "Band gap (SCAN): 1.43 eV, indirect. The least direct gap is 1.44 eV. That is in the zone of the magnetic cell, which is twice as large as the crystal's primitive cell and folds its bands. Spin–orbit coupling, which is left out, may narrow or close this gap. In our tests on 266 insulators with bismuth, pooled over methods from PBE and r²SCAN to hybrids and G₀W₀, it took 0.45 eV off the gap in the median, and up to 1.7."]}, "run_times": {"this_calculation": ["The learned potential PET-OMat, first guess at the structure, which DFT may not use (32 atoms): 13 s on 4 vCPUs (AMD EPYC).", "VASP, SCAN single point, 2 runs (32 atoms, 16 k-points, spin-polarised, light settings): 22 min each on 4 vCPUs (Intel Xeon).", "VASP, SCAN single point, 32 runs (spin-polarised): from 6.7 min (32 atoms, 24 k-points, light settings) to 81 min (64 atoms, 30 k-points) on 16 vCPUs, summing to 11 h.", "The learned potential PET-OMat, finite-difference Hessian to precondition DFT's relaxation, 4 runs: from 9 s (32 atoms) to 15 s (64 atoms) on 4 vCPUs (AMD EPYC), summing to 48 s.", "VASP, SCAN relaxation, 3 runs (32 atoms, spin-polarised): from 33 min (16 k-points, 4 steps) to 65 min (16 k-points, 9 steps) on 16 vCPUs, summing to 2.3 h.", "VASP, SCAN relaxation (64 atoms, 8 k-points, spin-polarised, 5 steps): 57 min on 32 vCPUs (AMD EPYC).", "VASP, SCAN single point with band energies (64 atoms, 30 k-points, bands at 156 k-points, spin-polarised): 5.5 h on 32 vCPUs (AMD EPYC).", "Together these used 428 vCPU-hours."]}}